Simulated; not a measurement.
{"formula": "V5Mo4Al", "space_group": "P4/mmm", "property": "core-level shift in X-ray photoemission", "of": {"line": "V 2p", "reference": "vanadium, in space group 229"}, "method": {"name": "r²SCAN without spin–orbit coupling, with a core electron lifted to the Fermi level on one atom in a supercell of 80 atoms, and the valence electrons relaxed (ΔSCF). Our own script subtracts the reference crystal's result", "program": "VASP 6.6.1", "known_error": "Our only tests on magnets were ten lines of Fe, Co, Ni, NiO, Co₃Sn₂S₂, CuBi₂O₄ and VN (to which r²SCAN gives moments), of which divalent Cu's lay 1.5 eV below the measured one, and the others from 0.7 below to 0.4 above, while in ionic oxides without moments most lines were about 1 eV too high."}, "notes": ["The sites of V are numbered as the structure lists them, and a value without a site is the mean over its atoms.", "A positive shift is a higher binding energy than the reference's. The initial-state part is from the level's depth in the ground state, and the screening part is positive where the hole is screened less well than in the reference. Satellites, vibrations and surfaces are left out.", "The level's depth is from the crystal's own cell, and the screening part from two runs of the supercell with the same settings, with the hole and without. There the hole's atom is a species of its own, and the others may have softer PAW files.", "The reference was calculated at its measured structure."], "caution": "The crystal's structure or ground state is in some doubt; see the notes after the results.", "values": {"binding_energy_from_the_fermi_level_eV": 512.37, "binding_energy_shift_eV": 0.27, "initial_state_part_eV": 0.26, "screening_part_eV": 0.01, "binding_energy_from_the_fermi_level_by_site_eV": {"V1": 512.42, "V2": 512.53, "V3": 512.18}, "binding_energy_shift_by_site_eV": {"V1": 0.32, "V2": 0.43, "V3": 0.08}, "initial_state_part_by_site_eV": {"V1": 0.19, "V2": 0.32, "V3": 0.22}, "screening_part_by_site_eV": {"V1": 0.13, "V2": 0.11, "V3": -0.15}, "counted_from": "the Fermi level", "reference_counted_from": "the Fermi level"}, "structure": {"cell": {"a": 3.094, "c": 15.016}, "sites": [["V", "1a", 0, 0, 0], ["V", "2g", 0, 0, 0.2008], ["V", "2g", 0, 0, 0.3965], ["Mo", "2h", 0.5, 0.5, 0.1014], ["Mo", "2h", 0.5, 0.5, 0.3047], ["Al", "1d", 0.5, 0.5, 0.5]], "relaxed_in": "r²SCAN", "starting_structure": "a calculated one from the Alexandria database"}, "ground_state": {"method": "r²SCAN", "program": "our DFT code", "energy_above_hull_meV_per_atom": 33, "magnetic_order": "antiferromagnetic"}, "notes_on_the_results": {"notes": ["The spins were started in the crystal's antiferromagnetic order. The reference, vanadium, is calculated with no moments allowed, so any shift includes what the moments themselves do. The calculated moment on V, if it is real, would split the line into a multiplet. That is left out, since the level is averaged over both spins, so a spectrum's tallest peak may lie elsewhere. The hole changes its atom's valence moment from 0.8 to 2.3 μB at V3. A real line then has satellites, and this is the energy of its best screened part.", "The remaining notes are on the crystal's structure and ground state.", "DFT often gives a metal weak moments that the real one lacks, so this one's may not be real."]}, "run_times": {"this_property": ["VASP, r²SCAN ground state with its core levels, 2 runs: 14 s (1 atom, 25×25×25 k-mesh) and 13 min (10 atoms, 676 k-points, spin-polarised) on 16 vCPUs (AMD EPYC).", "VASP, r²SCAN ΔSCF core-level binding energy from a ground state and a core-hole run, 4 runs: from 2.9 min (27 atoms, 4×4×4 k-mesh) to 73 min (80 atoms, 18 k-points, spin-polarised) on 16 vCPUs, summing to 3.4 h.", "Together these used 57 vCPU-hours.", "Its runs, timed or not, include those on its reference."]}}